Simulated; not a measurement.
{"title": "AsH₃(g) → AsH₂* + H*, at the two atoms of one dimer (bare Ge and bare Ge) on Si(001)-2×1, with its top layer of Ge", "sort": "dissociative adsorption", "process": "epitaxy on Si from the vapour, or its doping, pretreatment or contamination", "equation": "AsH₃(g) → AsH₂* + H*", "surface": "Si(001)-2×1, with its top layer of Ge: rows of dimers, eight to a cell. It is clean. The site is the two atoms of one dimer (Ge and Ge), which are bare. In the equation, * marks a group on the surface.", "molecules": ["arsine"], "series": [{"series": "dissociative adsorption, as the top layers change (reaction: AsH₃(g) → AsH₂* + H*; crystal: Si; face: (001)-2×1; cover of the other sites: none; site: the two atoms of one dimer)", "what_changes": "the top layers", "here": "with its top layer of Ge, at the two atoms of one dimer (bare Ge and bare Ge)"}, {"series": "dissociative adsorption, as the reaction changes (crystal: Si; face: (001)-2×1; cover of the other sites: none; top layers: with its top layer of Ge; at the two atoms of one dimer (bare Ge and bare Ge))", "what_changes": "the reaction", "here": "AsH₃(g) → AsH₂* + H*"}], "method": {"slab": "The slab has 7 atomic layers, and was built at the bulk's r²SCAN+rVV10 lattice constants. Its lowest two layers are held, as is the underside's ending of H. The top's reconstruction and cover were chosen, and weren't tested against others. For this record DFT relaxed all but the 64 held atoms of the slab's 144 (Ge₁₆Si₉₆H₃₂), in a periodic cell of 15.37 by 15.37 Å at 90° (2.36 nm²) that is 25 Å high.", "dft": "Plane-wave PAW DFT in our DFT code, with a cutoff of 510 eV (around which the plane waves fade out), the single k-point (0.25, 0.25), Gaussian smearing of 0.02 eV and a dipole correction. Each gas is one molecule in a box, at the same cutoff. Structures were converged on r²SCAN+rVV10's own forces, to 0.03 eV/Å unless a doubt says otherwise, by our optimiser, in which a learned potential only chooses the next point. Each energy is then a single point with a search for lower electronic states, magnetic ones included. The values in HSE06-D3(BJ), rev-vdW-DF2 and RPBE are such single points on r²SCAN+rVV10's structures, and not those methods' own minima or saddles. RPBE has no dispersion term, so can put a state that dispersion binds, as it does a large adsorbed molecule, far too high.", "search": "Paths were searched with the potential PET-MAD (PET-MAD-S 1.6, learned from r²SCAN without spin), with D3(BJ) added. From 2 choices of reacting atoms it relaxed 216 poses with the bonds half made, tried to climb from 26 of them to saddles, and drove the bonds from 20 other starts, and found 46 paths, repeats included. Some of those tries were on this slab with its other bare atoms of group IV capped by H, since the potential can let them catch the fragments. A saddle from there was only a first guess on the bare slab. 3 of the lowest paths were then tried in DFT. The record gives one that runs downhill from the gas if there is one, and otherwise the lowest, preferring those without side reactions. Each saddle has a negative curvature in DFT, and was followed down on both sides. A lower path, or another reaction altogether, may exist. Any barrier between the gas and the path's start wasn't searched for in DFT.", "zero_point_terms": "They are harmonic, from the vibrations of 10 atoms at and around the reacting bonds, with all the others held. Each is for r²SCAN+rVV10's own states, and needn't suit a method whose value is between others.", "warnings": "The optimiser's points go through the program's interface for dynamics, which can warn of a trajectory's energy whenever the search jumps to an unrelated structure. A real change of electronic state at a given structure shows against its single point, and is then listed as a doubt."}, "known_errors": ["This sort of step missed our check against measurements. Against 3 measured activation energies of hydrides' and HCl's sticking on Si(001) and Ge(001), with zero-point terms added and the lowest of our mechanisms for each, r²SCAN+rVV10 was off by 0.33 eV on average (98% of their mean size), and too low in each. On the same structures the error was 0.26 eV (77%) in HSE06-D3(BJ), 0.21 eV (62%) in rev-vdW-DF2, 0.19 eV (57%) in RPBE. An apparent activation energy of sticking is only a rough measure of the saddle's energy from the gas.", "In 94 random steps of this kind, a second search with two to four times the tries found a path more than 0.1 eV lower, or one with no barrier, in 6, where barriers averaged 1.0 eV. Six slower ones hadn't ended, and neither search can find a mechanism that wasn't among its routes.", "On our structures, mostly of non-metals, VASP's single points repeated 133 of r²SCAN+rVV10's barriers to 0.008 eV on average (1% of their mean size), and 159 reaction energies to 0.012 eV (1%). A finer k-mesh moved such values by under 0.01 eV on average (under 1%), and by 0.17 eV at most.", "Energies are electronic ones, extrapolated to no smearing, with no zero-point, thermal or entropy terms and no spin–orbit coupling. They hold for this slab and coverage, and the slab's size wasn't varied for this case."], "reacting_bonds": {"site_and_mechanism": "AsH₂ goes to a surface Ge atom and H to the other", "bonds_to_form": ["As145–Ge11", "H146–Ge12"], "bonds_to_break": ["As145–H146"]}, "outcome": "One saddle was found on the path.", "values": [{"quantity": "barrier", "definition": "The energy of the saddle less that of the path's start.", "eV": {"r²SCAN+rVV10": 0.74, "HSE06-D3(BJ)": 0.84, "rev-vdW-DF2": 0.74, "RPBE": 0.73}, "agreement": "The slab's 3 methods with dispersion span 0.10 eV, or 14% of r²SCAN+rVV10's value.", "zero_point_term_to_add_eV": {"r²SCAN+rVV10": -0.09}}, {"quantity": "saddle's energy from the gas", "definition": "The energy of the saddle less that of the reactants apart. It's negative where the saddle lies below the gas's level.", "eV": {"r²SCAN+rVV10": -0.12, "HSE06-D3(BJ)": -0.18, "rev-vdW-DF2": 0.06, "RPBE": 0.5}, "agreement": "The slab's 3 methods with dispersion disagree on the sign, and span 0.24 eV, or 200% of r²SCAN+rVV10's value. RPBE, without dispersion, has the opposite sign to r²SCAN+rVV10.", "zero_point_term_to_add_eV": {"r²SCAN+rVV10": -0.03}}, {"quantity": "reverse barrier", "definition": "The energy of the saddle less that of the path's end.", "eV": {"r²SCAN+rVV10": 1.67, "HSE06-D3(BJ)": 1.71, "rev-vdW-DF2": 1.55, "RPBE": 1.54}, "agreement": "The slab's 3 methods with dispersion span 0.16 eV, or 10% of r²SCAN+rVV10's value.", "zero_point_term_to_add_eV": {"r²SCAN+rVV10": -0.07}}, {"quantity": "adsorption energy", "definition": "The energy of the path's start less that of the reactants apart. It's negative where the gas binds. In that state Ge11–As145 formed already, though none of the step's bonds has parted. Only places near the reacting sites were searched.", "eV": {"r²SCAN+rVV10": -0.86, "HSE06-D3(BJ)": -1.03, "rev-vdW-DF2": -0.68, "RPBE": -0.23}, "agreement": "The slab's 3 methods with dispersion agree on the sign, and span 0.35 eV, or 41% of r²SCAN+rVV10's value. RPBE, without dispersion, has the same sign as r²SCAN+rVV10.", "zero_point_term_to_add_eV": {"r²SCAN+rVV10": 0.06}}, {"quantity": "reaction energy", "definition": "The energy of the path's end less that of the reactants apart. It's negative where the step releases energy. The product is the minimum in which this path ends, and may not be the lowest.", "eV": {"r²SCAN+rVV10": -1.79, "HSE06-D3(BJ)": -1.9, "rev-vdW-DF2": -1.49, "RPBE": -1.04}, "agreement": "The slab's 3 methods with dispersion agree on the sign, and span 0.41 eV, or 23% of r²SCAN+rVV10's value. RPBE, without dispersion, has the same sign as r²SCAN+rVV10.", "zero_point_term_to_add_eV": {"r²SCAN+rVV10": 0.05}}], "rate_constants": {"about": "log₁₀ of rates in s⁻¹ over one saddle at one site, by harmonic transition-state theory. Each takes its method's energies, and r²SCAN+rVV10's quantum vibrations of the atoms that the zero-point terms cover, with those under 50 cm⁻¹ raised to that. The spread is that of the methods with dispersion. It isn't the whole error, since tunnelling, other paths, anharmonic motion and the other atoms' entropy are left out. None is given where a barrier is too low for the theory, or from a molecule that the method binds by under 3kT. They haven't been checked against measurements, and aren't rates of growth or etching.", "tables": [{"of": "From the gas over the saddle. It's for a free site and an ideal gas at 1 Torr, and holds while adsorbed molecules mostly desorb again. None is given where they would mostly fill the site.", "rates": [{"celsius": 400, "log10_per_second": {"r²SCAN+rVV10": 3.0, "HSE06-D3(BJ)": 3.5, "rev-vdW-DF2": 1.6, "RPBE": -1.7}, "spread_in_decades": 1.9}, {"celsius": 600, "log10_per_second": {"r²SCAN+rVV10": 2.9, "HSE06-D3(BJ)": 3.3, "rev-vdW-DF2": 1.9, "RPBE": -0.7}, "spread_in_decades": 1.4}, {"celsius": 800, "log10_per_second": {"r²SCAN+rVV10": 2.9, "HSE06-D3(BJ)": 3.2, "rev-vdW-DF2": 2.1, "RPBE": 0.0}, "spread_in_decades": 1.1}, {"celsius": 1000, "log10_per_second": {"r²SCAN+rVV10": 2.9, "HSE06-D3(BJ)": 3.2, "rev-vdW-DF2": 2.2, "RPBE": 0.5}, "spread_in_decades": 1.0}]}, {"of": "From the path's start over the saddle. The molecule can desorb instead, so this doesn't rank gases by how readily they react.", "rates": [{"celsius": 400, "log10_per_second": {"r²SCAN+rVV10": 7.5, "HSE06-D3(BJ)": 6.6, "rev-vdW-DF2": 7.4, "RPBE": null}, "spread_in_decades": 0.9}, {"celsius": 600, "log10_per_second": {"r²SCAN+rVV10": 8.6, "HSE06-D3(BJ)": 8.0, "rev-vdW-DF2": 8.6, "RPBE": null}, "spread_in_decades": 0.6}, {"celsius": 800, "log10_per_second": {"r²SCAN+rVV10": 9.3, "HSE06-D3(BJ)": 8.8, "rev-vdW-DF2": 9.3, "RPBE": null}, "spread_in_decades": 0.5}, {"celsius": 1000, "log10_per_second": {"r²SCAN+rVV10": 9.8, "HSE06-D3(BJ)": 9.4, "rev-vdW-DF2": 9.8, "RPBE": null}, "spread_in_decades": 0.4}]}, {"of": "Backwards from the path's end over the saddle.", "rates": [{"celsius": 400, "log10_per_second": {"r²SCAN+rVV10": 0.8, "HSE06-D3(BJ)": 0.6, "rev-vdW-DF2": 1.8, "RPBE": 1.8}, "spread_in_decades": 1.2}, {"celsius": 600, "log10_per_second": {"r²SCAN+rVV10": 3.7, "HSE06-D3(BJ)": 3.4, "rev-vdW-DF2": 4.4, "RPBE": 4.4}, "spread_in_decades": 1.0}, {"celsius": 800, "log10_per_second": {"r²SCAN+rVV10": 5.4, "HSE06-D3(BJ)": 5.2, "rev-vdW-DF2": 6.0, "RPBE": 6.0}, "spread_in_decades": 0.8}, {"celsius": 1000, "log10_per_second": {"r²SCAN+rVV10": 6.6, "HSE06-D3(BJ)": 6.5, "rev-vdW-DF2": 7.1, "RPBE": 7.1}, "spread_in_decades": 0.6}]}]}, "states": {"about": "All of these are r²SCAN+rVV10's, unless a key names another method. An atom's number is its place in the cell, and a bonded neighbour is any atom within about 1.3 times the sum of the covalent radii, which at a saddle can be a mere contact. Energies count from the surface before the step, with any arriving gas far away. An imaginary wavenumber is from DFT's curvature along a direction that the optimiser's model gave, so its size is a lower limit. Stiff vibrations are the harmonic ones above 1300 cm⁻¹, of the atoms around the reacting bonds alone. Bader's charges are left out where their basins were doubtful, and on a slab with covalent bonds between like atoms, where their signs can mislead. Löwdin's are on another scale, and are too positive by the electrons that their orbitals miss, as their mean shows. A slab's gap and edges are those of the whole thin slab at its k-points, surface states and underside included, so they aren't the material's own. Those points omit Γ, so they can overstate even the slab's gap, and serve only to compare states. Where a molecule has no bound empty level, its LUMO is a state of its box. The dipole is the whole cell's, and is positive where its positive end is on top.", "in_order": [{"state": "the surface before the step", "is": "a minimum", "bonded_neighbours_Å": {"Ge11": "Si23 2.37, Si27 2.37, Ge12 2.52", "Ge12": "Si24 2.45, Si28 2.46, Ge11 2.52"}, "loewdin_charges_e": {"Ge11": 0.19, "Ge12": -0.14, "mean of all atoms": 0.04}, "gap_eV": {"r²SCAN+rVV10": 0.88, "HSE06-D3(BJ)": 1.3}, "band_edges_from_the_vacuum_eV": {"r²SCAN+rVV10": {"highest_filled": -5.35, "lowest_empty": -4.47}, "HSE06-D3(BJ)": {"highest_filled": -5.51, "lowest_empty": -4.21}}, "dipole_e_Å": -0.07}, {"state": "the arriving gas", "is": "a molecule of AsH₃", "lengths_Å": {"As145–H146": 1.52}, "stiff_vibrations_per_cm": [2189, 2204, 2204], "bonded_neighbours_Å": {"As145": "H148 1.52, H147 1.52, H146 1.52", "H146": "As145 1.52"}, "loewdin_charges_e": {"As145": 0.09, "H146": 0.03, "mean of all atoms": 0.04}, "homo_lumo_gap_eV": {"r²SCAN+rVV10": 6.79, "HSE06-D3(BJ)": 6.85}}, {"state": "the path's start", "is": "a minimum", "energy_eV": -0.86, "lengths_Å": {"As145–Ge11": 2.52, "H146–Ge12": 4.47, "As145–H146": 1.5}, "stiff_vibrations_per_cm": [2107, 2255, 2274], "bonded_neighbours_Å": {"Ge11": "Si23 2.39, Si27 2.40, As145 2.52, Ge12 2.57", "Ge12": "Si28 2.46, Si24 2.46, Ge11 2.57", "As145": "H146 1.50, H147 1.50, H148 1.51, Ge11 2.52", "H146": "As145 1.50"}, "loewdin_charges_e": {"Ge11": 0.03, "Ge12": -0.18, "As145": 0.41, "H146": 0.06, "mean of all atoms": 0.04}, "gap_eV": {"r²SCAN+rVV10": 0.88, "HSE06-D3(BJ)": 1.29}, "dipole_e_Å": 0.38}, {"state": "the saddle", "is": "a saddle", "energy_eV": -0.12, "lengths_Å": {"As145–Ge11": 2.47, "H146–Ge12": 2.02, "As145–H146": 1.69}, "angles_deg": {"H146–As145–Ge11": 84, "As145–H146–Ge12": 119}, "imaginary_wavenumber_per_cm": 861, "stiff_vibrations_per_cm": [2105, 2240], "bonded_neighbours_Å": {"Ge11": "Si23 2.38, Si27 2.38, As145 2.47, Ge12 2.54", "Ge12": "Si24 2.42, Si28 2.42, Ge11 2.54", "As145": "H147 1.50, H148 1.52, H146 1.69, Ge11 2.47", "H146": "As145 1.69"}, "loewdin_charges_e": {"Ge11": 0.01, "Ge12": -0.17, "As145": 0.26, "H146": 0.06, "mean of all atoms": 0.04}, "gap_eV": {"r²SCAN+rVV10": 0.89, "HSE06-D3(BJ)": 1.26}, "dipole_e_Å": 0.27}, {"state": "the path's end", "is": "a minimum", "energy_eV": -1.79, "lengths_Å": {"As145–Ge11": 2.45, "H146–Ge12": 1.54, "As145–H146": 4.09}, "stiff_vibrations_per_cm": [2064, 2105, 2151], "bonded_neighbours_Å": {"Ge11": "Si23 2.39, Si27 2.39, As145 2.45, Ge12 2.50", "Ge12": "H146 1.54, Si28 2.39, Si24 2.39, Ge11 2.50", "As145": "H147 1.52, H148 1.53, Ge11 2.45", "H146": "Ge12 1.54"}, "loewdin_charges_e": {"Ge11": 0.03, "Ge12": 0.06, "As145": 0.05, "H146": -0.01, "mean of all atoms": 0.04}, "gap_eV": {"r²SCAN+rVV10": 0.9, "HSE06-D3(BJ)": 1.31}, "dipole_e_Å": -0.06}]}, "structures": {"about": "Positions in Å of the reacting groups and the atoms that hold them, with the vacuum along +z. The slab is periodic in its plane, so two bonded atoms may be printed a cell apart. The minima and saddles are r²SCAN+rVV10's.", "the path's start": "Ge11 8.51 7.69 14.78; Ge12 10.99 7.69 15.44; Si23 7.78 5.64 13.76; Si24 11.43 5.90 13.80; Si27 7.78 9.73 13.76; Si28 11.44 9.47 13.80; As145 7.21 7.69 16.94; H146 7.46 6.61 17.94; H147 7.33 8.90 17.82; H148 5.71 7.61 16.79", "the saddle": "Ge11 8.39 7.68 14.79; Ge12 10.88 7.68 15.23; Si23 7.77 5.62 13.78; Si24 11.45 5.84 13.77; Si27 7.77 9.75 13.79; Si28 11.46 9.53 13.78; As145 8.41 7.61 17.26; H146 10.08 7.40 17.05; H147 8.36 9.04 17.70; H148 7.36 7.01 18.19", "the path's end": "Ge11 8.26 7.69 14.99; Ge12 10.76 7.68 15.04; Si23 7.79 5.68 13.78; Si24 11.44 5.80 13.74; Si27 7.78 9.70 13.78; Si28 11.44 9.57 13.75; As145 7.36 7.57 17.26; H146 11.37 7.68 16.45; H147 7.25 9.09 17.35; H148 5.94 7.47 16.71"}, "run_times": ["relaxations with the learned potential PET-MAD and D3(BJ) (144 atoms): 23 s on 8 vCPUs (Intel Xeon).", "r²SCAN+rVV10 relaxation in our DFT code, with the learned potential PET-MAD choosing the steps, 3 runs (144 to 148 atoms): 36 to 67 s each on 16 vCPUs (AMD EPYC).", "r²SCAN+rVV10 single point in our DFT code, with a search for lower electronic states, 6 runs (144 to 148 atoms): 71 to 149 s each on 16 vCPUs (AMD EPYC, Intel Xeon).", "search for the step's paths with the learned potential PET-MAD and D3(BJ), 2 runs (148 to 162 atoms): 1,678 to 2,842 s each on 16 vCPUs (AMD EPYC).", "r²SCAN+rVV10 relaxation of a molecule in our DFT code, with the learned potential PET-MAD choosing the steps (4 atoms): 14 s on 8 vCPUs (AMD EPYC).", "r²SCAN+rVV10 single point of a molecule in our DFT code, with a search for lower electronic states (4 atoms): 15 s on 8 vCPUs (AMD EPYC).", "r²SCAN+rVV10 search for saddles and their ends in our DFT code, with the learned potential PET-MAD choosing the steps (148 atoms): 974 s on 16 vCPUs (AMD EPYC).", "rev-vdW-DF2 single point of a molecule in our DFT code, with a search for lower electronic states (4 atoms): 11 s on 8 vCPUs (AMD EPYC).", "RPBE single point of a molecule in our DFT code, with a search for lower electronic states (4 atoms): 7 s on 8 vCPUs (AMD EPYC).", "HSE06-D3(BJ) single point of a molecule in our DFT code, with a search for lower electronic states (4 atoms): 12 s on 8 vCPUs (AMD EPYC).", "rev-vdW-DF2 single point in our DFT code, with a search for lower electronic states (144 atoms): 67 s on 16 vCPUs (AMD EPYC).", "RPBE single point in our DFT code, with a search for lower electronic states (144 atoms): 51 s on 16 vCPUs (AMD EPYC).", "HSE06-D3(BJ) single point in our DFT code, with a search for lower electronic states (144 atoms): 26 s on one H200.", "rev-vdW-DF2 single points on 3 structures in our DFT code, with a search for lower electronic states (148 atoms): 301 s on 16 vCPUs (AMD EPYC).", "RPBE single points on 3 structures in our DFT code, with a search for lower electronic states (148 atoms): 306 s on 16 vCPUs (Intel Xeon).", "HSE06-D3(BJ) single points on 3 structures in our DFT code, with a search for lower electronic states (148 atoms): 64 s on one H200.", "r²SCAN+rVV10 force constants by finite differences in our DFT code, 4 runs (144 to 148 atoms): 358 to 1,133 s each on 16 vCPUs (AMD EPYC, Intel Xeon).", "r²SCAN+rVV10 force constants by finite differences in our DFT code (4 atoms): 38 s on 8 vCPUs (AMD EPYC)."]}